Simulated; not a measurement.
{"formula": "BiSbTe3", "space_group": "P2/m", "property": "point defect", "of": {"defect": "Sn on Sb's site"}, "method": {"name": "r²SCAN+rVV10 supercell at one k-point, searched from several starting structures in PBEsol, corrected for its size, and set against HSE06's band edges, with the energies of the states that are stable or nearly so from a larger supercell of 100 atoms", "program": "VASP 6.6.1, with our DFT code for the band edges and the permittivity, and pydefect 0.10.1 for the correction", "known_error": "Twenty donors' levels were 0.15 eV from measured ones on average, but the seven deeper than 0.1 eV were 0.4 off and the worst 1.4; formation energies were 0.5 eV off for Schottky and Frenkel pairs, nearly all in halides, and a like calculation of neutral oxygen vacancies was 0.8 eV off; those tests had no larger supercell."}, "notes": ["Only the nearest neighbours are listed, so longer bonds may be left out.", "The remaining notes are on the crystal's structure and ground state.", "The ground state's two gaps alone don't show whether spin–orbit coupling has inverted the bands.", "Without spin–orbit coupling, the gap in r²SCAN+rVV10 of a compound of Pb, Bi or Po can be far wider than the real one, as it is in PbTe and Bi₂Te₃.", "With spin–orbit coupling a gap in r²SCAN+rVV10 is usually too narrow, unless the bands are inverted, so it needn't be nearer the real one than the gap without."], "caution": "Some of these results are doubtful; see the notes after them.", "structure": {"cell": {"a": 7.521, "b": 4.338, "c": 10.715, "beta": 103.49}, "sites": [["Bi", "2m", 0.3964, 0, 0.1946], ["Sb", "2n", 0.1015, 0.5, 0.8087], ["Te", "1a", 0, 0, 0], ["Te", "1e", 0.5, 0.5, 0], ["Te", "2m", 0.207, 0, 0.6467], ["Te", "2n", 0.2762, 0.5, 0.3593]], "relaxed_in": "r²SCAN+rVV10", "starting_structure": "an ordered model of a disordered alloy, made by putting other elements into a structure from the Materials Project or the Crystallography Open Database and relaxing it with the learned potential PET-OMat"}, "values": {"host_band_gap_eV": 0.63, "stable_charges": [0, -1], "transition_levels": [{"charges": "0/-1", "above_valence_band_eV": 0.0, "below_conduction_band_eV": 0.63, "kind": "shallow acceptor"}], "formation_energy_with_fermi_level_at_valence_band_top_eV": {"0": 0.26, "-1": 0.26}, "formation_energy_with_fermi_level_in_mid_gap_eV": -0.05, "growth_for_these_energies": {"favours_the_defect": "most", "chemical_potentials_from_elements_at_0_K_eV": {"Sn": -0.63, "Sb": -0.33}, "in_equilibrium_with": ["elemental Te", "solid BiSb₃Te₆ from the Materials Project", "solid Bi₆SnTe₁₀ (structure by analogy)"]}}, "ground_state": {"method": "r²SCAN+rVV10", "program": "our DFT code", "energy_above_hull_meV_per_atom": 0, "magnetic_order": "none"}, "notes_on_the_results": {"notes": ["Charges from +1 to −1 were calculated, in a supercell of 50 atoms whose images lie 11.5 Å apart. There, at one mean-value k-point, away from Γ, VASP relaxed 17 defect structures with PBEsol, and then, with r²SCAN+rVV10, the best at each charge that the defect held. A relaxation stops, often at its first step in the second functional, once it is predicted to gain under 4 meV more in the first or 8 meV in the second, and that gain is counted. One that runs out of steps may have up to 50 meV left. The size correction (after Kumagai and Oba) uses a static permittivity of 23 to 154 by axis, from our DFT code's perturbation theory with r²SCAN. That functional gives this crystal a direct gap of only 0.49 eV, so the permittivity is a rough one, from a coarse k-mesh that avoids the points of high symmetry.", "Aligned by the mean electrostatic potential, HSE06's valence-band top lies 0.14 eV below r²SCAN+rVV10's, and its conduction-band bottom 0.04 eV above r²SCAN+rVV10's, whose gap is 0.46 eV with the supercell's settings. These values leave out spin–orbit coupling, which narrows the ground state's gap by 0.37 eV. Unless it is said below, a deep level stays put while those edges move, so its depth changes by that edge's shift.", "With r²SCAN+rVV10, VASP also relaxed the states that are stable or nearly so in a larger supercell, of 100 atoms whose images lie 15.1 Å apart, and corrected them likewise. That changed their energies by +0.20 eV at +1, +0.09 eV at 0 and +0.02 eV at −1. The results include those changes, while the structures and any other state's energy are the first cell's. Counting from the valence-band top, the first cell alone gave (0/−1) shallow, under 0.01 eV from the valence-band top by a hydrogen-like model.", "The level (0/−1) is shallow: no deeper state of its hole was found by a search that began in PBEsol, and a hydrogen-like model with a calculated band mass of 0.18 free-electron masses binds it by under 0.01 eV.", "At a charge of −1, it has 6 Te at 3.05 to 3.28 Å, where Sb had 6 Te at 2.99 to 3.21 Å.", "With the Fermi level at the valence-band top, the formation energy is 0.60 eV at a charge of +1. By these runs that charge is never stable, and in a larger cell the defect may not keep it.", "With the Fermi level less than 0.37 eV below the conduction-band bottom its energy is below zero, so it would form until it had pushed the Fermi level back."]}, "run_times": {"this_property": ["Our DFT code, r²SCAN single point, 2 runs (10 atoms): 9 s (30 k-points) and 19 s (120 k-points) on 4 vCPUs (AMD EPYC).", "Our DFT code, r²SCAN single point with band energies (10 atoms, 72 k-points, bands at 124 k-points): 15 s on 16 vCPUs (AMD EPYC).", "Our DFT code, r²SCAN single point with band energies, 3 runs (10 atoms): from 14 s (70 k-points, bands at 4 k-points) to 20 s (72 k-points, bands at 33 k-points) on 4 vCPUs (AMD EPYC), summing to 49 s.", "Our DFT code, HSE06 single point with band energies (10 atoms, 50 k-points, bands at 7 k-points): 4.8 min on 16 vCPUs (AMD EPYC).", "Our DFT code, r²SCAN DFPT permittivity and Born charges with their ground state (10 atoms, 30 k-points): 2.0 min on 16 vCPUs (AMD EPYC).", "Our DFT code, r²SCAN DFPT Γ-point phonons with their ground state (10 atoms, 30 k-points): 6.3 min on 16 vCPUs (AMD EPYC).", "pydefect, finite-size charge corrections, 19 runs: 2 to 4 s each on 4 vCPUs (Intel Xeon), summing to 52 s.", "Its runs, timed or not, include those on the perfect crystal, and any on an element, but not those behind its hull of competing phases."]}}